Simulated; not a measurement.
{"step": "SiCl2F* → SiClF* + Cl*", "face": "NiSi(010)", "about": "Part of a network of reactions for the thermal atomic layer deposition of NiSi on itself. The slab was cut from the crystal at rev-vdW-DF2's lattice (a = 5.156, b = 3.364, c = 5.600 Å), and is 6.7 Å thick, with its lowest 40% of atoms held and Ni and Si outermost. In rev-vdW-DF2 its surface energy is 16% above that of the lowest face that was tried, (111), at chemical potentials midway between those of the film's equilibria with its two neighbouring solids. In rev-vdW-DF2's tests of this slab with Cl, CO and an adatom, a finer k-mesh than the energies' moved an energy of adsorption by up to 0.01 eV (0.9%), a wider cell (where the site was the same) by 0.05 eV (3.9%), and more held layers by 0.03 eV (2.3%), where the percentages are of those energies' mean size. Large adsorbates in the wide cell also shift the top atoms sideways, by up to 0.5 Å, which those tests don't cover. ", "method": "Plane-wave PAW DFT in our DFT code. rev-vdW-DF2 made the structures and vibrations, from starts that learned potentials proposed, and r²SCAN+rVV10, optB88-vdW and RPBE are single points on those structures. optB88-vdW is close kin to rev-vdW-DF2, so their agreement shows little, and RPBE has no dispersion, so it binds large fragments too weakly. A star marks what is adsorbed. Each fragment is alone in its cell on a clean face, where a film that grows is crowded and rough. Energies are electronic, with no zero-point energy unless they say so. The slab is Ni40Si40, with its lowest 32 atoms held, in a cell of 1.16 nm² by 22.5 Å, with a dipole correction. Its k-mesh is 2×2 shifted for structures and 3×3 shifted for energies, which are extrapolated from a Gaussian smearing of 0.2 eV. Each energy had a search for lower electronic states. rev-vdW-DF2's also tested for a magnet, and the other methods have spin only where it found one. Wavenumbers are with the slab held still, so by the reduced mass the stretch of a bond to one of its atoms is too low, by up to about half where that atom is much the lighter. Reactants and products are each at their lowest found, and apart, from runs that aren't among those timed here. Atoms count as bonded within 1.22 times the sum of their covalent radii plus 0.1 Å, and hollows of different stacking aren't told apart.", "search": "The learned potential PET-MAD began 18 scans and 40 guesses with the bonds half made, and refined the lowest, which it also tried at 24 other places. Another learned potential climbed from 32 copies of the lowest tops. DFT tried 3 of the lowest paths, and a lower one may exist. Moves between sites and conformers are taken to be faster than the step. One calculator jumped between all these structures, which is the likely cause of any warning on its trajectory's energy.", "known_errors": ["Against 15 barriers of small molecules on Ru, Rh, Ir and NiAl, derived from measurements (three are those of functionals that match molecular beams, one of them RPBE), the mean absolute error was 0.41 eV (46% of the mean size) in rev-vdW-DF2, 0.50 (55%) in r²SCAN+rVV10, 0.35 (39%) in optB88-vdW and 0.16 (18%) in RPBE. On average rev-vdW-DF2 put the 7 from the gas 0.56 eV (77%) too low, the 5 splittings on the surface 0.29 eV (31%) too low and the 3 recombinations 0.28 eV (22%) too high. In rev-vdW-DF2, 29 differences between them of over 0.2 eV (0.87 on average) were 58% off, and 86% had the right sign. So rev-vdW-DF2 missed our pass mark (0.2 eV and 25%, with differences under 50% off and 85% right in sign). RPBE met it. Trends between faces are barely tested. No measured case had a halogen, a precursor or a large ligand, or was on Mo or a silicide.", "A random 162 steps were searched again on PET-MAD alone, about three times as hard and from another seed. In rev-vdW-DF2 its top was over 0.1 eV lower (about 14% of a typical barrier) in 24, and that much higher in 11. Only 10 of the lower ones were converged saddles that lead to the products, and those were at most 0.5 eV lower.", "As a test of the program alone, VASP made r²SCAN+rVV10 single points on the same structures for 1099 steps of smaller fragments without spin. Its barriers differed from our DFT code's by a mean 0.004 eV (0.6% of their mean size), and by at most 0.03."], "outcome": "The top is a saddle that was converged on DFT's forces, with a negative curvature along its mode. DFT relaxations from its two sides gave the structures before and after it. Those could stop at 0.05 eV/Å, so either may be a shelf and no true minimum.", "top_above_the_reactants_eV": {"rev-vdW-DF2": 0.06, "r²SCAN+rVV10": 0.06, "optB88-vdW": 0.12, "RPBE": 0.28, "range": "0.22 eV, 169% of their mean size (0.06 eV without RPBE)"}, "reaction_energy_eV": {"rev-vdW-DF2": -0.65, "r²SCAN+rVV10": -0.8, "optB88-vdW": -0.59, "RPBE": -0.59, "range": "0.21 eV, 32% of their mean size (0.21 eV without RPBE)", "signs": "agree"}, "rates": {"about": "By transition-state theory, at kT/h over the highest in free energy of the top and the two sides, with no tunnelling, diffusion or count of equivalent paths. Where two fragments meet, a constant is per site, and is to be multiplied by both coverages. The adsorbate's atoms vibrate harmonically on a rigid slab, with imaginary modes and those under 50 cm⁻¹ raised to that, which understates the entropy of what is loosely bound.", "°C": [200, 300, 400], "forward": {"rev-vdW-DF2_zero_point_change_to_the_top_eV": -0.02, "rev-vdW-DF2_prefactor_over_the_top_at_300_°C_per_s": "9.3e+11", "log10_rate_constant_per_s": {"rev-vdW-DF2": [11.5, 11.6, 11.7], "r²SCAN+rVV10": [11.5, 11.6, 11.7], "optB88-vdW": [10.8, 11.0, 11.2], "RPBE": [9.2, 9.7, 10.0], "range": [2.3, 1.9, 1.7], "range_without_RPBE": [0.7, 0.6, 0.5]}}, "backward": {"rev-vdW-DF2_zero_point_change_to_the_top_eV": -0.01, "rev-vdW-DF2_prefactor_over_the_top_at_300_°C_per_s": "1.5e+12", "log10_rate_constant_per_s": {"rev-vdW-DF2": [4.7, 6.0, 7.0], "r²SCAN+rVV10": [3.2, 4.8, 5.9], "optB88-vdW": [4.7, 6.0, 6.9], "RPBE": [3.0, 4.6, 5.8], "range": [1.7, 1.4, 1.2], "range_without_RPBE": [1.5, 1.2, 1.1]}}}, "in_rev-vdW-DF2": {"apart": {"SiCl2F*": "Si to 1 Si; Cl to 1 Ni", "Cl*": "Cl to 1 Si", "SiClF*": "Si to 2 Si; Cl to 1 Ni"}, "along_the_path": {"before": {"eV_against_the_top_on_the_structures_mesh": -0.03, "parting_Si2–Cl3_Å": 2.39, "bonded": "Si to 2 Si; Cl to 1 Ni (×2)"}, "top": {"eV_against_the_top_on_the_structures_mesh": 0.0, "parting_Si2–Cl3_Å": 2.72, "bonded": "Si to 2 Si; Cl to 1 Ni (×2)"}, "after": {"eV_against_the_top_on_the_structures_mesh": -0.13, "parting_Si2–Cl3_Å": 3.45, "bonded": "Si to 2 Si; Cl to 2 Ni; Cl to 1 Ni"}}, "at_the_top": {"bonds_to_the_slab_Å": {"Si2–Si(s)": [2.4, 2.42], "Cl3–Ni(s)": [2.25], "Cl4–Ni(s)": [2.35]}, "own_bonds_Å": {"F1–Si2": 1.61, "Si2–Cl3": 2.72, "Si2–Cl4": 2.22}, "bader_charge_e": -0.66, "bader_charges_e": {"F1": -0.85, "Si2": 1.38, "Cl3": -0.53, "Cl4": -0.66}, "work_function_eV": {"clean": 5.01, "with_it": 5.43}, "d_band_centre_of_the_bonded_atoms_when_clean_eV": -1.77, "largest_move_of_a_slab_atom_Å": 0.3, "wavenumbers_cm-1": "78i 78 87 97 102 175 202 249 299 326 341 835", "structure_Å": "F1 0.00 0.00 3.41; Si2 0.21 -0.28 1.84; Cl3 -1.92 1.41 1.89; Cl4 1.89 -1.65 2.25; Si(s) 1.11 1.16 0.12; Si(s) -1.13 -1.29 0.13; Ni(s) -2.72 0.42 0.04; Ni(s) 2.58 -2.16 0.06"}}, "run_times": ["a search for a fragment's poses with the learned potential PET-MAD (84 atoms): 477 s on 16 vCPUs (Intel Xeon).", "a search for a step's saddles with the learned potential PET-MAD (84 atoms): 1,338 s on 16 vCPUs (AMD EPYC).", "rev-vdW-DF2 search for a saddle and its ends in our DFT code, with the learned potential PET-MAD choosing the steps (84 atoms): 524 s on 16 vCPUs (AMD EPYC).", "rev-vdW-DF2 relaxation of a slab in our DFT code (80 atoms): 40 s on 16 vCPUs (Intel Xeon).", "rev-vdW-DF2 single point on a slab in our DFT code, with a search for lower electronic states, 3 runs (80 to 84 atoms): 25 to 310 s each on 16 vCPUs (AMD EPYC, Intel Xeon).", "r²SCAN+rVV10 single point on a slab in our DFT code, with a search for lower electronic states, 2 runs (80 to 84 atoms): 164 to 243 s each on 16 vCPUs (AMD EPYC, Intel Xeon).", "optB88-vdW single point on a slab in our DFT code, with a search for lower electronic states, 2 runs (80 to 84 atoms): 48 to 50 s each on 16 vCPUs (AMD EPYC, Intel Xeon).", "RPBE single point on a slab in our DFT code, with a search for lower electronic states, 2 runs (80 to 84 atoms): 28 to 36 s each on 16 vCPUs (AMD EPYC).", "searches for saddles and their ends with a learned potential, and not DFT (84 atoms): 14 s on one shared H100.", "rev-vdW-DF2 force constants of an adsorbate by finite differences in our DFT code (84 atoms): 407 s on 16 vCPUs (AMD EPYC)."]}